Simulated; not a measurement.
{"formula": "Y3ScO6", "space_group": "Ia-3", "property": "surface energy and band edges", "of": {"face": "(1 1 0)", "terminations": ["YO3, with 2 Y at 0.19 Å beneath it as cut", "YO2, with Sc2O2 at 0.28 Å beneath it as cut"]}, "method": {"name": "r²SCAN on a slab, with HSE06 for the band edges that are marked so", "program": "dft", "known_error": "In our tests on ten faces, ionisation energies were on average 0.4 eV off in HSE06 and 0.8 in r²SCAN, and up to 1.1 and 1.7 too low (MgO), and seven faces' affinities 0.3 and 0.4 eV off on average, and up to 0.9 and 1.2; the surface energy is untested."}, "notes": ["The band edges are the crystal's own, and leave out the face's states in the gap, which either side may hold.", "The cut breaks 11.7 Y–O (2.25 to 2.29 Å) and 3.9 Sc–O (2.17 Å) bonds per nm², for the two new faces together.", "The slab's two sides differ, so its energy and stress are their means, and any pair of numbers is in the order of the terminations.", "The slab is bare and stoichiometric. A learned potential (PET-OMat) chose its cut and starting positions, from which r²SCAN relaxed it, with its middle held. A reconstruction may have been missed.", "The remaining notes are on the crystal's structure and ground state.", "The gap in r²SCAN is typically 20 to 30% too narrow, by our tests."], "caution": "Some of these results are doubtful; see the notes after them.", "values": {"mean_surface_energy_J_per_m2": 1.31, "ionisation_energy_eV": [4.81, 5.72], "electron_affinity_eV": [0.48, 1.38], "ionisation_energy_hse06_eV": [5.5, 6.4], "electron_affinity_hse06_eV": [0.13, 1.03], "filled_surface_states_above_valence_top_eV": 0.39, "empty_surface_states_below_conduction_bottom_eV": 0.68, "mean_tensile_surface_stress_averaged_over_directions_N_per_m": 0.4, "outer_atoms_move_out_from_slab_middle_A": [{"Y": -0.19, "O": {"least": -0.15, "greatest": -0.04}}, {"O": -0.07, "Y": -0.16}]}, "structure": {"cell": {"a": 10.421}, "sites": [["Y", "24d", 0.2856, 0, 0.25], ["Sc", "8a", 0, 0, 0], ["O", "48e", 0.0921, 0.1357, 0.6277]], "relaxed_in": "r²SCAN", "starting_structure": "an ordered model of a disordered alloy, made by putting other elements into a structure from the Materials Project or the Crystallography Open Database and relaxing it with the learned potential PET-OMat", "slab": {"atoms": 120, "thickness_A": 22.1, "surface_cell": {"a": 9.03, "b": 9.03, "gamma": 109.5}}}, "ground_state": {"method": "r²SCAN", "program": "dft", "energy_above_hull_meV_per_atom": 29, "magnetic_order": "none"}, "notes_on_the_results": {"notes": ["The lowest of the face's empty states lies only 1.16 eV under the lower of the two vacuum levels. If it's on that side, it may reach well outside the face.", "The remaining notes are on the crystal's structure and ground state.", "The crystal lies 29 meV per atom above another structure of this formula, one built by analogy with a form of Ho₃ScO₆, in space group R-3."]}, "run_times": {"this_property": ["The learned potential PET-OMat, first guess at the structure, which DFT may not use (40 atoms): 9 s on 4 vCPUs (AMD EPYC).", "The learned potential PET-OMat, screening and relaxations of candidate slabs, 5 runs: from 15 s (at most 128 atoms) to 4.4 min (at most 200 atoms, 5 faces) on 16 vCPUs, summing to 14 min.", "r²SCAN relaxation in a fixed cell, 6 runs (cell with vacuum): from 41 s (80 atoms, 4 k-points, 5 steps) to 6.4 min (320 atoms, 2 k-points, 8 steps) on 16 vCPUs (AMD EPYC), summing to 16 min.", "r²SCAN single point, 11 runs: from 19 s (40 atoms, 22 k-points) to 4.8 min (320 atoms, 2 k-points, cell with vacuum) on 16 vCPUs, summing to 18 min.", "r²SCAN single point, 2 runs (40 atoms): 23 s (32 k-points) and 59 s (36 k-points) on 4 vCPUs.", "r²SCAN single point with band energies, 3 runs (cell with vacuum): from 3.1 min (120 atoms, 9 k-points, bands at 14 k-points) to 9.0 min (320 atoms, 2 k-points, bands at 9 k-points) on 16 vCPUs (AMD EPYC), summing to 16 min.", "r²SCAN single point with band energies, 2 runs (40 atoms, bands at 1 k-point): 15 s (2×2×2 k-mesh) and 18 s (3×3×3 k-mesh) on 4 vCPUs (AMD EPYC).", "HSE06 single point with band energies (40 atoms, 2×2×2 k-mesh, bands at 1 k-point): 32 s on 16 vCPUs (AMD EPYC).", "HSE06 single point, 2 runs (cell with vacuum): 15 min (160 atoms, 1 k-point) and 50 min (80 atoms, 4 k-points) on 16 vCPUs (AMD EPYC).", "HSE06 single point, out of memory (200 atoms, 2 k-points, cell with vacuum): 2.0 min on 16 vCPUs (AMD EPYC).", "Together these used 35 vCPU-hours.", "These runs were for 3 cuts of its faces together."]}}